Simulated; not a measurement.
{"formula": "MgPuO4", "space_group": "P2_1/c", "property": "band gap", "method": {"name": "HSE06, without phonons or spin–orbit coupling", "program": "dft", "known_error": "We have no test on such magnets, and in our tests on four magnetic dioxides of actinides HSE06 missed the measured gap by 0.3 eV on average."}, "notes": ["Spin–orbit coupling, which is left out, splits a partly filled f shell, and may change this gap markedly.", "Coordinates of k are in the reciprocal axes of the conventional cell.", "The remaining notes are on the crystal's structure and ground state.", "A partly filled 5f shell has several states in r²SCAN, and a calculation can end in one that is up to 0.1 eV per atom above the lowest, with another gap and another ranking of the magnetic orders.", "r²SCAN puts the filled 5f levels of plutonium too high and the empty ones too low, so the real gap may be much wider than r²SCAN's, as it was by 1.5 to 2 eV in our tests of three dioxides.", "r²SCAN can choose the wrong magnetic order, or give one to a crystal that really has none."], "caution": "The crystal's structure or ground state is in some doubt; see the notes after the results.", "values": {"band_gap_eV": 2.2, "gap_type": "direct", "valence_top_at": "zone-boundary point k = (0.5, 0, 0)", "conduction_bottom_at": "zone-boundary point k = (0.5, 0, 0)", "least_direct_gap_eV": 2.2, "band_gap_with_spin_orbit_eV": null}, "structure": {"cell": {"a": 5.676, "b": 4.95, "c": 6.029, "beta": 114.93}, "sites": [["Mg", "2a", 0, 0, 0], ["Pu", "2d", 0.5, 0, 0.5], ["O", "4e", 0.1797, 0.1905, 0.3606], ["O", "4e", 0.3352, 0.7018, 0.658]], "relaxed_in": "r²SCAN", "starting_structure": "a guess, made by putting other elements into another crystal's structure, and relaxing or resizing it with learned potentials"}, "ground_state": {"method": "r²SCAN", "program": "dft", "energy_above_hull_meV_per_atom": 20, "band_gap_eV": 0.65, "band_gap_with_spin_orbit_eV": 0.56, "magnetic_order": "ferromagnetic", "kind_of_order_is_decided_in_this_method": false}, "notes_on_the_results": {"notes": ["Both edges belong to the majority spin.", "HSE06 with spin–orbit coupling isn't set up here for magnets. The change that the coupling makes in r²SCAN would leave a gap of 2.11 eV, but what it does to this partly filled shell there needn't hold in HSE06.", "The remaining notes are on the crystal's structure and ground state.", "Another structure of this formula, one built by analogy with a form of MgUO₄, in space group Cmmm, lies 8 meV per atom below the crystal.", "The ground state's moments on plutonium are the spins alone, without the orbital moments that spin–orbit coupling brings. The real moments on plutonium, and their order, may be quite different, or they may vanish.", "The magnetic order is undecided, since the lowest states are too close to rank with confidence.", "The gap depends on the order: in r²SCAN and on the same k-points, another state, with opposed spins and no net moment, has a gap that is 0.05 eV wider."]}, "run_times": {"this_property": ["HSE06 single point with band energies, 2 runs (12 atoms, 75 k-points, bands at 7 k-points, spin-polarised): 2.5 to 6.7 min each on 16 vCPUs.", "PBEsol+U single point, 2 runs (12 atoms, 3×3×3 k-mesh, spin-polarised): 7 to 10 s each on 4 vCPUs (Intel Xeon).", "PBEsol+U search for the lowest filling of the orbitals (12 atoms, 3×3×3 k-mesh, spin-polarised, light settings): 53 s on 4 vCPUs (Intel Xeon).", "Together these used 2.5 vCPU-hours."]}}